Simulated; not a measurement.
{"property": "adsorption energy", "adsorbate": "HF", "adsorbate_name": "hydrogen fluoride", "adsorbate_formula": "HF", "surface": "Ru(0001), with a quarter layer of O in hcp hollows (2×2)", "series": ["Adsorption of the hydrides of C, N, O and F on Ru(0001), with a quarter layer of O in hcp hollows (2×2), changing the element", "Adsorption of the hydrogen halides on Ru(0001), with a quarter layer of O in hcp hollows (2×2), changing the halogen", "Adsorption of fluorinating gases on Ru(0001), with a quarter layer of O in hcp hollows (2×2), changing the gas", "Adsorption of HF on metals with adsorbed O, changing the metal, with its usual cover of O", "Adsorption of HF on the metals, nitrides and oxides that meet in selective deposition, changing the surface", "Adsorption of HF on Ru(0001), changing how the surface is ended"], "definition": "The energy of the slab with one adsorbate, less those of the relaxed clean slab and the free adsorbate, so that a negative one means binding. It has no zero-point, thermal or spin–orbit term.", "method": "Plane-wave PAW DFT, with a dipole correction and Gaussian smearing of 0.2 eV, extrapolated to none. r²SCAN+rVV10 relaxed the slabs at a cutoff of 570 eV with a shifted 2×2 mesh, and their energies are single points with a shifted 3×3 mesh. rev-vdW-DF2, vdW-DF2 and RPBE each relaxed the lowest structure and its references again, with no search of its own (so a looser form may be lower in it) and with the slab scaled to its own lattice, at 510 eV (570 for vdW-DF2). The free adsorbate is in a box, at Γ with 0.01 eV of smearing. The DFT code's cutoffs are the middle of a smooth edge, and its single points have its search for lower electronic states. The slab's runs have no spin.", "slab": "The slab was cut from the bulk crystal, with 4 atomic layers. The lowest 2 are held at the bulk's places. Its cell has 64 Ru and 4 O, and one adsorbate on one side, which is 0.99 per nm².", "search": "The learned potential PET-MAD with D3 and another learned potential proposed poses from 208 starts and 24 further moves. DFT took a few steps in 10 trials, and went on to relax 4. The search was for the whole molecule, and didn't look for its reactions, whose products may lie much lower. Starts were put in contact, so a barrier may lie between the gas and a structure here.", "known_errors": "This sort of face wasn't checked against measurements. On others r²SCAN+rVV10 mostly bound small adsorbates too strongly, with mean errors of 23% for atoms, radicals and CO on bare metals, 31% for other molecules there and 41% on bare conducting compounds. Against the RPA on its own structures, on Cu, Ru, Mo and TiN, r²SCAN+rVV10 bound molecules more strongly by 0.42 eV on average (44%, in 38 cases), and atoms and radicals by 0.45 eV (12%, in 17). rev-vdW-DF2 did so by 21% and 13%. In 70 random cases, two searches that were at least as thorough as this one differed by over 0.05 eV in five (by up to 1.2 eV, or about 50%), and in a sixth only one of them found a minimum with the molecule whole. So a lower structure is missed in a few per cent or more. In 25 cases, 1.3 to 2 times the area moved the energy by 0.02 eV on average (1%), and 0.19 at most. On ten metallic faces two more held layers moved CO's and O's energies by 0.06 eV on average (2%), and by 0.13 at most.", "adsorption_energy_eV": {"r²SCAN+rVV10": -0.55, "rev-vdW-DF2": -0.39, "vdW-DF2": -0.34, "RPBE": -0.16}, "agreement": "The 4 functionals agree on the sign. They span 0.39 eV, or 71% of r²SCAN+rVV10's value.", "in_r²SCAN+rVV10": {"geometry": {"about": "A bond here is a distance within 0.4 Å of the sum of two covalent radii, or 0.3 Å with H.", "binding": "Its F is bonded to 1 Ru of the surface. It donates 1 hydrogen bond.", "bonds_to_the_surface": {"adsorbate F to surface Ru": {"ang": [2.4], "bond_index_ICOBI": [0.1]}}, "hydrogen_bonds_ang": [{"adsorbate F–H···O": 1.83}], "height_of_its_lowest_F_over_the_outermost_O_ang": 1.13, "its_most_changed_bonds_free_and_adsorbed_ang": {"F–H": [[0.921, 0.951]]}, "largest_move_in_the_slab_but_for_H_ang": {"O": 0.1}, "shortest_distance_to_its_periodic_images_ang": 9.98}, "parts_of_the_energy_eV": {"straining_the_slab": 0.07, "straining_the_adsorbate": 0.03, "joining_the_two_in_those_shapes": -0.65}, "rVV10's_term_within_the_whole_eV": -0.12, "bader_charges_e": {"net_on_the_adsorbate's_atoms": -0.01, "at_its_closest_bonds_before_and_after": {"adsorbate F": [-0.72, -0.75], "surface Ru": [-0.01, 0.1]}}, "dipole_of_the_free_adsorbate_debye": 1.79, "work_function_clean_and_covered_eV": [5.29, 5.21], "d_band_centre_of_the_clean_site_from_the_fermi_level_eV": {"Ru": -1.64}, "vibrations": {"about": "Harmonic and unscaled. The slab is fixed but for atoms bonded to the adsorbate (unless 6.5 or more times as heavy as their partner), so some modes are partly the slab's. The zero-point change is with all of it fixed. The adsorbed list has only modes with over 12% of their kinetic energy on the adsorbate. Modes against the surface are rough, and those under 100 cm⁻¹ aren't listed.", "free_per_cm": [4092], "adsorbed_per_cm": [3455, 766, 587, 213, 169, 112, 102], "change_of_zero_point_energy_on_adsorption_eV": 0.07}, "structure": {"about": "In Å, from the slab's nearest atom, with z along the outward normal.", "cell_ang": [[10.788, 0.0, 0.0], [-5.394, 9.343, 0.0], [0.0, 0.0, 24.0]], "adsorbate": ["F -0.01 -2.48 1.08", "H -0.01 -1.53 1.00"], "nearest_atoms_of_the_slab": ["O 0.00 0.00 0.00", "Ru -0.01 -3.01 -1.26", "Ru -1.44 -0.73 -1.21", "Ru 1.44 -0.73 -1.21", "Ru -2.72 -2.94 -1.19", "Ru 2.70 -2.94 -1.19", "O -2.70 -4.59 -0.06", "O 2.70 -4.58 -0.06", "Ru -0.01 1.71 -1.17", "Ru -1.27 -5.42 -1.18"]}}, "as_the_other_functionals_relaxed_it": {"rev-vdW-DF2": {"lattice_longer_by_percent": 0.5, "binding": "Its F is near enough to the surface's Ru for a long or partial bond. It donates 1 hydrogen bond.", "distance_from_its_F_to_Ru_ang": 2.46}, "vdW-DF2": {"lattice_longer_by_percent": 3.6, "binding": "No atom of it is within bonding distance of the surface. It donates 1 hydrogen bond.", "distance_from_its_F_to_Ru_ang": 2.74}, "RPBE": {"lattice_longer_by_percent": 1.4, "binding": "No atom of it is within bonding distance of the surface. It donates 1 hydrogen bond.", "distance_from_its_H_to_Ru_ang": 3.42}}, "orbital_levels_from_the_vacuum_eV": {"about": "An empty level within 1.2 eV of the vacuum is left out.", "r²SCAN+rVV10": {"free_adsorbate": {"highest_filled": -10.07}}}, "runs_below": "They are those on the slab with its adsorbate, and any that ran out of memory. The references' had like inputs, and are left out with their warnings. The first steps were stopped after six on purpose, which the DFT code can call a failure.", "run_times": ["relaxations with a learned potential, and not DFT (70 atoms): 19 s on one shared H100.", "search for poses with the learned potential PET-MAD-S 1.6.0 and D3 (70 atoms): 308 s on 16 vCPUs (AMD EPYC).", "r²SCAN+rVV10 first steps from several poses in the DFT code, 3 runs (70 atoms): 381 to 706 s each on 8 vCPUs (AMD EPYC).", "r²SCAN+rVV10 relaxation, 3 runs (70 atoms): 114 to 293 s each on 8 vCPUs (AMD EPYC).", "r²SCAN+rVV10 forces at displaced structures, for vibrations, in the DFT code (70 atoms): 773 s on 8 vCPUs (AMD EPYC).", "r²SCAN+rVV10 single point (70 atoms): 786 s on 8 vCPUs (AMD EPYC).", "rev-vdW-DF2 relaxation (70 atoms): 109 s on 8 vCPUs (Intel Xeon).", "rev-vdW-DF2 single point (70 atoms): 73 s on 8 vCPUs (AMD EPYC).", "vdW-DF2 relaxation (70 atoms): 144 s on 8 vCPUs (AMD EPYC).", "vdW-DF2 single point (70 atoms): 63 s on 8 vCPUs (AMD EPYC).", "RPBE relaxation (70 atoms): 175 s on 8 vCPUs (AMD EPYC).", "RPBE single point (70 atoms): 208 s on 8 vCPUs (Intel Xeon)."]}